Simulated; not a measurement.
{"material": "amorphous Dy₀.₉Al₀.₁O₁.₀₉N₀.₂₇ on Si", "family": "amorphous insulators on silicon, germanium and other cubic channels", "design": {"channel": "Si", "host": "Dy", "guest": "Al", "share": 0.1, "nitrogen": 0.2}, "what": "band alignment of amorphous Dy₀.₉Al₀.₁O₁.₀₉N₀.₂₇ and Si(001), as the mean of 10 stacks", "method": "A stack is periodic, with two abrupt interfaces on Si(001), and has no native oxide, interlayer, hydrogen or fixed charge. The insulator has just enough extra anions to take the electrons of the faces' cut bonds. The insulator was melted and quenched between the faces by the learned potential PET-MAD, with every mass set to 25 u, under restraints that keep the channel whole, its back bonds free of anions, the anions apart and the film unpolarised. Then r²SCAN relaxed it for up to about eight steps at one k-point, with the channel's inner planes held, and lined up the two sides by the potentials at their atoms. The insulator's edges are medians over 6 cells of the glass alone, which PET-MAD quenched and r²SCAN relaxed. They are from PBE0 with 1/ε∞ of exact exchange, in one snapshot of PET-MAD's zero-point and 300 K vibrations. The channel's edges are HSE06's at r²SCAN's lattice, with the valence edge raised as spin–orbit coupling raises r²SCAN's. The code is our DFT code, but for the channel's lattice and spin–orbit shift and the glass's ε∞, which are VASP's. The optical permittivity is from r²SCAN in VASP.", "check_against_measurements": {"summary": "This method failed its check, against internal photoemission from one group on 12 channels and photoemission from seven groups on silicon. Between channels, a change in the insulator's conduction edge over the channel's valence edge was 0.68 eV off (root mean square), where 0.5 was allowed and predicting no change gives 0.70. A change of insulator was 0.69 eV off for electrons, against 0.64, and 0.87 for holes, against 0.92. Without silica, both were about twice as far off as predicting no change. Against internal photoemission, the conduction edges of insulators other than silica lay 0.5 eV too low on silicon, on average, and 0.5 eV too high on germanium. Barriers for holes were 0.7 eV too high on average, and Al₂O₃'s and HfO₂'s on silicon 0.9 to 2.3 eV too high. Nine of the alloy channels weren't compared, SiGe among them. The channel's gap, which the barrier for electrons subtracts, is unchecked, as are the density, the permittivity and the bonds.", "properties": {}}, "known_limit": "Where our DFT code holds a lanthanide's 4f shell in the core, it uses pslibrary's PAW files with an added f projector. That projector was set by agreement with VASP, so a repeat in VASP isn't wholly independent.", "caveats": ["The potential feels no long-range field, and it sets where the ions near the interface end up, and so the interface's dipole. Melting eight pairs again in r²SCAN moved their mean barriers by up to 0.7 eV, and the standard errors leave that out.", "A stack has a gap if r²SCAN gives it over 0.3 eV at its one k-point. The others are averaged in, and the mean is unsound if they are the majority.", "The learned potential treated Dy as Y. DFT has Dy with its 4f shell in the core, so the edges leave out any 4f levels.", "By our own rule, a cell is partly crystallised if its cations' strongest Bragg peak is over half a perfect crystal's. Glassy ones have 0.15 to 0.4 of it, and some lie between.", "The hybrid's gaps of these glasses can miss those of real films by about 2 eV either way. Silica's is 9.9 eV against a measured 8.9 (Afanas'ev and Stesmans, 2000)."], "against_photoemission": "This very pair wasn't compared. Nitrogen moves the valence edge, and this design may miss by another amount.", "percent_of_stacks_with_a_gap": 50.0, "channel_gap_ev": 1.117, "values": {"electron_barrier_ev": 1.395, "hole_barrier_ev": 1.377, "insulator_gap_ev": 3.889, "density_g_cm3": 7.809, "optical_permittivity": 4.25}, "standard_errors_of_sampling": {"electron_barrier_ev": 0.143, "hole_barrier_ev": 0.135, "insulator_gap_ev": 0.091, "density_g_cm3": 0.031, "optical_permittivity": 0.018}, "standard_deviation_between_stacks_ev": 0.342, "with_the_glass_edges_from": {"r2scan": {"electron_barrier_ev": 0.876, "hole_barrier_ev": 0.665}, "hse06": {"electron_barrier_ev": 1.166, "hole_barrier_ev": 1.154}, "dielectric_dependent_pbe0_at_rest": {"electron_barrier_ev": 1.466, "hole_barrier_ev": 1.474}}, "partly_crystallised_but_counted_with_the_rest": {"stacks": "0 of 10", "cells_of_the_glass": "0 of 6"}, "definitions": "The barrier for holes is the channel's valence edge less the insulator's, and that for electrons is the insulator's conduction edge less the channel's. By our own rule, the glass's valence edge passes over one filled level for every 20 anions, which in oxides usually puts it 0.2 to 0.7 eV under the highest, and with nitrogen can put it further. Its conduction edge passes over up to as many empty levels that are spread over fewer than ten atoms.", "run_times": ["r²SCAN and HSE06 on the channel's crystal in our DFT code (8 atoms): 26 s on 16 vCPUs (Intel Xeon).", "melt, quench and vibrations of the glass with PET-MAD, 6 runs (97 atoms): 771 to 2,212 s each on 4 vCPUs (AMD EPYC, Intel Xeon).", "r²SCAN relaxation of the glass in our DFT code, 6 runs (97 atoms): 201 to 434 s each on 16 vCPUs (Intel Xeon).", "levels of the glass in our DFT code, once with HSE06 and twice with dielectric-dependent PBE0, 6 runs (97 atoms): 341 to 575 s each on 16 vCPUs (AMD EPYC, Intel Xeon).", "melt and quench of the insulator on the channel with PET-MAD, 10 runs (216 atoms): 539 to 1,076 s each on 16 vCPUs (AMD EPYC, Intel Xeon).", "r²SCAN relaxation of the stack in our DFT code, 10 runs (216 atoms): 137 to 373 s each on 16 vCPUs (AMD EPYC, Intel Xeon)."]}